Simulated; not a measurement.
{"formula": "Ag4SiO4", "space_group": "P4_2/n", "property": "point defect", "of": {"defect": "interstitial Ag"}, "method": {"name": "r²SCAN supercell at one k-point, searched from several starting structures in PBEsol, relaxed in VASP, given its energies by single points in our DFT code, corrected for its size, and set against HSE06's band edges", "program": "VASP 6.6.1 for the supercells' structures, with our DFT code for their energies, our DFT code for the band edges and the permittivity, and pydefect 0.10.1 for the correction", "known_error": "This sort of defect wasn't checked systematically, but donors' levels deeper than 0.1 eV were 0.4 eV from measured ones on average, and anion vacancies' 0.6 eV; formation energies were 0.5 eV off for Schottky and Frenkel pairs, nearly all in halides, and a like calculation of neutral oxygen vacancies was 0.8 eV off. All those tests but the oxygen vacancies' had VASP's energies for the supercells, and not our DFT code's. The cells weren't relaxed again in our DFT code, which would usually change the energies only slightly."}, "notes": ["Charges from +3 to −1 were calculated, in a supercell of 72 atoms whose images lie 10.5 Å apart. There, at one mean-value k-point, away from Γ, VASP relaxed eleven defect structures with PBEsol, and then, with r²SCAN, the best at each charge that the defect held. A relaxation stops, often at its first step in the second functional, once it is predicted to gain under 4 meV more in the first or 8 meV in the second, and that gain is counted. One that runs out of steps may have up to 50 meV left. The size correction (after Kumagai and Oba) uses a static permittivity of 8.6 to 9.1 by axis.", "Where Ag has a partly filled d or f shell, its levels are less sure, since r²SCAN misplaces such a shell.", "The remaining notes are on the crystal's structure and ground state.", "r²SCAN puts Cu's and Ag's filled d levels too high, so such a compound's gap is typically 0.8 to 1.5 eV too narrow, and can close."], "caution": "Some of these results are doubtful; see the notes after them.", "values": {"host_band_gap_eV": 1.85, "stable_charges": [1, 0], "transition_levels": [{"charges": "+1/0", "above_valence_band_eV": 1.61, "below_conduction_band_eV": 0.24, "kind": "probably a shallow donor"}], "formation_energy_with_fermi_level_at_valence_band_top_eV": {"+1": 0.59, "0": 2.21}, "formation_energy_with_fermi_level_in_mid_gap_eV": 1.52, "growth_for_these_energies": {"chemical_potentials_from_elements_at_0_K_eV": {"Ag": -0.03}, "in_equilibrium_with": ["solid SiO₂ from the Materials Project", "solid Ag₃O from the Materials Project"]}, "unpaired_electrons": {"+1": 0, "0": 1}}, "structure": {"origin_choice": 2, "cell": {"a": 7.415, "c": 4.758}, "sites": [["Ag", "8g", 0.0733, 0.6389, 0.208], ["Si", "2a", 0.25, 0.25, 0.25], ["O", "8g", 0.0794, 0.1871, 0.0549]], "relaxed_in": "r²SCAN", "starting_structure": "a measured one from the Crystallography Open Database"}, "ground_state": {"method": "r²SCAN", "program": "our DFT code", "energy_above_hull_meV_per_atom": 0, "magnetic_order": "none"}, "notes_on_the_results": {"notes": ["Aligned by the mean electrostatic potential, HSE06's valence-band top lies 0.68 eV below r²SCAN's, and its conduction-band bottom 0.20 eV above r²SCAN's, whose gap is 0.97 eV with the supercell's settings. Unless it is said below, a deep level stays put while those edges move, so its depth changes by that edge's shift.", "The formation energies and levels are from single points in our DFT code with r²SCAN, at the same k-point, on the structures that VASP relaxed: the perfect cell's and the defect's at charges of +1, 0 and −1. The elements' energies are our DFT code's too, as the chemical potentials are. The structures, the spins, the orbitals that decide which states count and the relaxation that follows a capture are VASP's. So are r²SCAN's own gap and band edges above.", "At a charge of 0 the electron has a wide orbital made of the band's own states, so that electron's energy is counted from the conduction-band bottom, and moves with it from r²SCAN to HSE06.", "At a charge of +1, it has 3 O at 2.30 to 2.48 Å and 4 Ag at 2.63 to 2.74 Å, and 2 Ag atoms have moved 0.6 to 0.8 Å away from it. At a charge of 0, with one unpaired electron, it has 3 O at 2.36 to 2.80 Å and 4 Ag at 2.61 to 2.81 Å, and 2 Ag atoms have moved 0.8 to 1.0 Å away from it.", "By these energies the crystal can't form from O₂ at 1000 K and 1 bar (−1.10 eV for O), so the growth that needs the least of that gas is taken, whether or not it is the best. From its element at 0 K, whatever else that would form, it costs 0.03 eV less.", "The following capture's numbers are only for information, and aren't settled, since a carrier has a wide orbital, which so small a cell confines. At a charge of 0 the defect can capture a hole from the valence-band top, which frees 1.61 eV. The atoms then move, by 8.6 amu^½ Å in mass-weighted distance, and give 0.24 eV to phonons, so the emission peaks at 1.37 eV. Of that relaxation, 0.12 eV is the correction for the cell's size, mostly for the ions' polarisation beyond it. The motion and its forces are only those within the cell. By the forces that set off that motion, the phonons' mean energy is 42 meV, and so the Huang–Rhys factor is 5.8. That makes the band 0.24 eV wide at half its height in the cold, and 0.29 eV at 300 K. The two states' parabolas cross 1.9 eV up, which is the classical barrier to capture without light. Any error in HSE06's gap passes into these energies.", "With the Fermi level at the valence-band top, the formation energy is 4.09 eV at a charge of −1. By these runs that charge is never stable, and in a larger cell the defect may not keep it.", "The level (+1/0) is probably shallow, since nearly all of its depth is the correction for the cell's size. Each charge's spin was chosen at a k-point that splits degenerate levels, and in PBEsol unless another came close there, so a higher one may be the true one. Only its likeliest places were calculated, so a lower one may have been missed. Only the nearest neighbours are listed, so longer bonds may be left out."]}, "run_times": {"this_property": ["Our DFT code, r²SCAN single point, 5 runs: from 9 s (18 atoms, 45 k-points) to 47 s (73 atoms, 1 k-point, spin-polarised) on 4 vCPUs, summing to 2.2 min.", "Our DFT code, HSE06 single point with band energies (18 atoms, 54 k-points, bands at 2 k-points): 82 s on 16 vCPUs (AMD EPYC).", "Our DFT code, r²SCAN single point with band energies (18 atoms, 64 k-points, bands at 4 k-points): 10 s on 4 vCPUs (AMD EPYC).", "Our DFT code, r²SCAN DFPT Γ-point phonons, permittivity and Born charges with their ground state (18 atoms, 90 k-points, further k-points of its own for the field's response): 4.6 min on 4 vCPUs (Intel Xeon 6975P-C).", "pydefect, finite-size charge corrections, 13 runs: 2 to 3 s each on 4 vCPUs (AMD EPYC), summing to 29 s.", "Its runs, timed or not, include those on the perfect crystal, and any on an element, but not those behind its hull of competing phases."]}}